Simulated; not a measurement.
{"formula": "ZnCoON", "space_group": "P4/nmm", "property": "band gap and magnetic moments under pressure", "method": {"name": "r²SCAN, from cells of slightly less and more volume with the shape and atoms relaxed, at 0 K", "program": "dft", "known_error": "In our tests of r²SCAN on nine mostly stiff crystals without moments, the gap's dE/d ln V was on average 1.0 eV from the measured one and its dE/dP 7 meV per GPa, though a soft crystal's error per GPa can be many times that, and those tests say nothing of a magnet's slopes."}, "notes": ["The remaining notes are on the crystal's structure and ground state.", "r²SCAN can choose the wrong magnetic order, or give one to a crystal that really has none."], "caution": "Some of these results are doubtful; see the notes after them.", "values": {"gap_slope_with_pressure_meV_per_GPa": -3.8, "gap_slope_with_log_volume_eV": 0.57, "least_direct_gap_slope_with_log_volume_eV": -0.57, "log_moment_slope_with_log_volume": 0.24, "hydrostatic_bulk_modulus_GPa": 151}, "structure": {"origin_choice": 2, "cell": {"a": 3.719, "c": 6.844}, "sites": [["Zn", "2a", 0.75, 0.25, 0], ["Co", "2c", 0.25, 0.25, 0.3964], ["O", "2b", 0.75, 0.25, 0.5], ["N", "2c", 0.25, 0.25, 0.1281]], "relaxed_in": "r²SCAN", "starting_structure": "a calculated one from the Open Quantum Materials Database"}, "ground_state": {"method": "r²SCAN", "program": "dft", "energy_above_hull_meV_per_atom": 366, "band_gap_eV": 0.79, "magnetic_order": "antiferromagnetic", "kind_of_order_is_decided_in_this_method": false}, "notes_on_the_results": {"notes": ["With 2% less and more volume (steps of 0.02 in ln V), and the shape and atoms relaxed, in the same magnetic order, the pressure changes by +3.11 and −2.92 GPa, which is a bulk modulus of 151 GPa. Each 1% of volume changes a by 0.18% and c by 0.64%.", "The r²SCAN gap changes by −12 meV when squeezed and by +10 meV when stretched, so dE/d ln V is 0.57 eV and dE/dP is −3.8 meV per GPa.", "The least direct gap changes by +12 meV when squeezed and by −11 meV when stretched, so its dE/d ln V is −0.57 eV and its dE/dP is 3.8 meV per GPa.", "The integral of the spin density's size, which is 0.82 μB per atom, changes by −0.51% when squeezed and by +0.47% when stretched, so d ln m/d ln V is 0.24.", "A slope of under 1 eV in the volume is within the method's error, so even its sign is unsure.", "The remaining notes are on the crystal's structure and ground state.", "The magnetic order is undecided, since the states that were compared may fill their orbitals differently.", "Without a U, the gap in r²SCAN of a compound with moments on an open d shell can be several times too narrow."]}, "run_times": {"this_property": ["r²SCAN relaxation in a fixed cell, 8 runs (16 atoms, 200 k-points, spin-polarised): from 16 s (1 step) to 25 s (3 steps) on 16 vCPUs (Intel Xeon), summing to 2.7 min.", "r²SCAN single point with band energies, 3 runs (16 atoms, 200 k-points, bands at 43 k-points, spin-polarised): 18 to 23 s each on 16 vCPUs (Intel Xeon), summing to 61 s.", "Together these used 60 vCPU-minutes."]}}